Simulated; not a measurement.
{"formula": "VAu4", "space_group": "I4/m", "property": "lattice thermal conductivity", "of": {"temperature_K": 300}, "method": {"name": "the phonons' Boltzmann equation with three-phonon, four-phonon and isotope scattering but none by electrons or spins, and wave-like tunnelling between branches, on forces from r²SCAN", "program": "The DFT code, phono3py 4.13 and FourPhonon 1.3, with our own scripts for the force constants", "known_error": "In our test on six metals, against the lattice's part in published calculations that have the electrons' scattering, three came within 15% and three were about 2 to 4 times too high, and four carbides and nitrides that we checked for their high values were 4 to 9 times too high."}, "notes": ["The conductivity is a mean over directions, for the perfect lattice as it is at 0 K, whether or not that survives to this temperature.", "The force constants were fitted to the forces in 82 randomly displaced supercells, without the long-range forces of Born charges, which need a gap.", "In r²SCAN the crystal has no gap, or one of under 0.1 eV. Heat that electrons carry, which is most of a good metal's, is left out, and so is their scattering of phonons. In our test, InAs, InSb and black phosphorus, whose calculated gaps are under 0.1 eV, came within 13% of their measured conductivities. Cu, TiC and θ-TaN came within 15% of the lattice's part in published calculations that have that scattering, but W was 4 times as high. Al was about 2 to 3.5 times as high as published even without it.", "The strongest bonds set the cubic forces' share, which says little of a loosely held atom.", "The carriers' medians are weighted by the heat that each mode carries, and that of the free path needn't be the product of the other two. These medians follow whichever modes still carry the heat, so more scattering can raise them.", "Branches are counted from the lowest at each wavevector.", "The phonons' mesh has 2,754 wavevectors, and a listed mode's share of the heat is that of all its equivalent wavevectors together. The modes nearest Γ also stand for the longer waves that the mesh misses, so their shares, and those of the lowest frequencies, depend on the mesh.", "Tunnelling between branches is in the conductivity, and is left out of the shares of the heat and of the medians. Tunnelling isn't calculated again for any figure in grains, with one isotope or without four-phonon scattering.", "The grains' walls are taken to scatter every phonon.", "The heat capacity and the diffusivity too are the vibrations' alone.", "The supercells' electrons are smeared by 0.2 eV, which weakens any anomaly that comes from the Fermi surface.", "Wavevectors q are in the reciprocal axes of the conventional cell.", "The values leave out spin–orbit coupling.", "The remaining notes are on the crystal's structure and ground state.", "r²SCAN can give a metal moments that are too large, or that the real one lacks, and can choose the wrong order."], "caution": "The crystal's structure or ground state is in some doubt; see the notes after the results.", "structure": {"cell": {"a": 6.528, "c": 3.997}, "sites": [["V", "2a", 0, 0, 0], ["Au", "8h", 0.2052, 0.3971, 0]], "relaxed_in": "r²SCAN", "starting_structure": "a calculated one from the Materials Project"}, "values": {"conductivity_W_per_m_K": 2.2, "conductivity_by_axis_W_per_m_K": {"a": 2.1, "b": 2.1, "c": 2.4}, "isotopically_pure_conductivity_W_per_m_K": 2.2, "conductivity_in_100_nm_grains_W_per_m_K": 1.7, "lattice_thermal_diffusivity_mm2_per_s": 0.93, "isochoric_heat_capacity_MJ_per_m3_K": 2.37, "heat_carriers": {"median_free_path_nm": 11, "median_speed_km_per_s": 1.5, "median_lifetime_ps": 6.6, "percent_of_heat_capacity_that_carries_half_the_heat": 1.8}, "frequency_below_which_heat_is_carried_cm-1": {"50%": 42, "90%": 92}, "percent_of_heat_by_frequency_cm-1": {"0 to 20": 18, "20 to 40": 28, "40 to 60": 24, "60 to 80": 13, "80 to 100": 11, "100 to 120": 4, "over 120": 2}, "percent_of_heat_by_branch": {"1": 23, "2": 19, "3": 30, "4": 7, "5": 3, "6": 5, "7 to 15": 14}, "modes_that_carry_the_most_heat": [{"branch": 3, "at": "q = (1/9, 0, 0)", "equivalent_wavevectors": 4, "frequency_cm-1": 19, "speed_km_per_s": 3.3, "lifetime_ps": 63, "percent_of_heat": 4.5}, {"branch": 3, "at": "q = (1/9, 0, 1/17)", "equivalent_wavevectors": 8, "frequency_cm-1": 27, "speed_km_per_s": 3.5, "lifetime_ps": 28, "percent_of_heat": 3.5}, {"branch": 3, "at": "q = (0, 0, 1/17)", "equivalent_wavevectors": 2, "frequency_cm-1": 16, "speed_km_per_s": 3.2, "lifetime_ps": 120, "percent_of_heat": 3.3}, {"branch": 3, "at": "q = (1/9, 1/9, 0)", "equivalent_wavevectors": 4, "frequency_cm-1": 27, "speed_km_per_s": 3.2, "lifetime_ps": 39, "percent_of_heat": 2.2}, {"branch": 3, "at": "q = (1/9, 1/9, 1/17)", "equivalent_wavevectors": 8, "frequency_cm-1": 33, "speed_km_per_s": 3.4, "lifetime_ps": 18, "percent_of_heat": 2.0}, {"branch": 3, "at": "q = (1/9, 0, 2/17)", "equivalent_wavevectors": 8, "frequency_cm-1": 39, "speed_km_per_s": 3.3, "lifetime_ps": 14, "percent_of_heat": 1.3}, {"branch": 2, "at": "q = (1/9, 0, 1/17)", "equivalent_wavevectors": 8, "frequency_cm-1": 13, "speed_km_per_s": 1.7, "lifetime_ps": 37, "percent_of_heat": 1.1}, {"branch": 1, "at": "q = (1/9, 0, 0)", "equivalent_wavevectors": 4, "frequency_cm-1": 9, "speed_km_per_s": 1.5, "lifetime_ps": 67, "percent_of_heat": 1.0}], "heat_capacity_weighted_anharmonic_linewidth_percent_of_frequency": 2.7, "cubic_forces_at_classical_thermal_displacements_percent_of_harmonic": 22, "four_phonon_percent_of_heat_carrying_phonons_scattering": 13, "tunnelling_percent_of_conductivity": 6}, "ground_state": {"method": "r²SCAN", "program": "dft", "energy_above_hull_meV_per_atom": 17, "magnetic_order": "antiferromagnetic"}, "notes_on_the_results": {"notes": ["The forces are those of its antiferromagnetic order at 0 K. Its spins then have less symmetry than the crystal, so the fit averages the force constants over their domains, and misses the harmonic forces by 1.9%. Heat that the spins carry is left out, and so is their scattering of phonons.", "The conductivity would be 16% higher without four-phonon scattering, and unchanged in the relaxation-time approximation.", "Our own correction for the longest sound waves, which phono3py's mesh samples poorly, gives 8% of the conductivity.", "A separate calculation of its harmonic spectrum, by frozen waves, found no imaginary mode at its own wavevectors.", "The remaining notes are on the crystal's structure and ground state.", "In its magnetic order, a distortion strains the crystal by up to 0.4%, which is averaged out in the structure that is given."]}, "run_times": {"this_property": ["Drawing of randomly displaced supercells: 1 s on 4 vCPUs (AMD EPYC).", "r²SCAN single point, 86 runs (spin-polarised): from 3.3 min (30 atoms, 45 k-points) to 61 min (50 atoms, 60 k-points) on 16 vCPUs, summing to 18 h.", "phono3py and FourPhonon, phonon Boltzmann transport with three-phonon scattering and randomly sampled four-phonon processes, after a fit of force constants to given forces (5 atoms, 2,754 three-phonon q-points): 4.1 min on 16 vCPUs (Intel Xeon).", "Together these used 297 vCPU-hours."]}}